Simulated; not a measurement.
{"material": "amorphous Si₃₄Nb₃₃Ta₂₈Pb₅ oxide", "nominal_atomic_percent": {"Nb": 10.14, "O": 69.28, "Pb": 1.54, "Si": 10.45, "Ta": 8.6}, "how_its_cells_were_made": "The learned potential PET-MAD-S 1.6 cooled 6 melts of about 98 atoms (starting temperature 3900 to 4500 K) at 87 to 98 K/ps, with its pressure corrected to DFT's, to 45% of their starting temperature, and then to 300 K in a few ps. VASP, in r²SCAN+rVV10 without spin, then relaxed each glass's atoms and volume at 0 K. Springs kept the hot anions from pairing. So fast a quench leaves more disorder than a real glass has, and the composition may really crystallise or unmix.", "cell": "Number 3 of 6. One cell's values scatter about the glass's.", "atoms_in_the_cell": {"Nb": 10, "O": 71, "Pb": 1, "Si": 10, "Ta": 10}, "structure": {"method": "A learned potential's quench, last relaxed in r²SCAN+rVV10 by our DFT code.", "cubic_cell_side_angstrom": 11.5, "positions_angstrom": {"Nb": [[4.67, 0.97, 7.85], [1.72, 2.33, 8.57], [2.47, 4.74, 2.73], [6.88, 6.71, 0.69], [11.34, 4.61, 7.46], [1.23, 5.1, 10.68], [5.71, 0.09, 0.35], [9.38, 1.66, 5.08], [7.83, 1.12, 9.73], [10.24, 10.47, 7.57]], "O": [[5.47, 6.12, 10.94], [4.37, 7.43, 8.83], [6.94, 9.11, 8.28], [8.74, 9.8, 3.66], [3.91, 2.8, 7.88], [2.29, 9.36, 1.67], [0.92, 3.75, 3.21], [8.98, 11.23, 8.91], [11.44, 2.77, 8.27], [6.94, 5.24, 2.01], [8.96, 6.81, 1.09], [9.03, 3.62, 1.72], [2.1, 1.44, 3.33], [10.24, 9.62, 5.86], [7.22, 5.5, 4.8], [3.26, 6.48, 2.89], [10.2, 0.62, 6.56], [9.51, 8.87, 8.35], [9.95, 7.54, 4.43], [6.22, 7.98, 1.59], [11.35, 8.44, 1.95], [2.89, 5.79, 10.1], [4.89, 11.25, 6.45], [3.99, 2.45, 5.14], [4.48, 10.16, 0.34], [1.9, 4.96, 0.95], [7.94, 0.48, 5.34], [2.21, 9.83, 10.56], [11.47, 1.86, 1.69], [11.27, 1.75, 4.42], [7.58, 7.77, 10.58], [7.21, 4.04, 7.07], [5.01, 5.05, 6.32], [0.82, 6.34, 3.71], [6.9, 6.62, 7.21], [3.04, 9.47, 7.75], [9.15, 1.51, 11.14], [6.44, 1.14, 8.29], [0.41, 10.8, 3.03], [2.91, 7.19, 6.46], [0.62, 5.56, 8.75], [7.83, 8.58, 5.8], [4.11, 0.07, 9.37], [2.03, 3.41, 10.01], [2.49, 0.74, 7.51], [3.69, 11.22, 3.99], [8.52, 2.59, 8.78], [2.77, 5.05, 4.84], [1.44, 8.73, 4.12], [9.79, 9.19, 11.01], [0.48, 10.32, 8.16], [5.2, 8.52, 6.57], [9.91, 5.17, 3.67], [11.1, 3.94, 11.12], [8.08, 3.02, 4.25], [11.22, 5.73, 5.93], [4.5, 1.1, 1.44], [1.33, 0.85, 9.73], [6.37, 1.62, 10.88], [9.57, 4.9, 8.16], [7.13, 10.75, 10.51], [3.94, 8.43, 4.36], [6.27, 9.99, 4.09], [3.79, 3.45, 2.69], [5.95, 1.15, 3.64], [9.1, 0.99, 3.2], [9.61, 3.2, 6.34], [3.57, 7.81, 11.43], [1.73, 3.75, 6.93], [6.96, 11.28, 1.64], [0.12, 6.68, 11.1]], "Pb": [[1.2, 11.29, 5.01]], "Si": [[3.12, 9.29, 0.3], [6.61, 5.32, 6.29], [3.82, 8.09, 7.47], [0.99, 9.38, 2.66], [4.14, 6.78, 10.32], [0.68, 2.15, 3.13], [10.87, 6.22, 4.42], [6.81, 8.2, 6.98], [9.16, 8.87, 4.9], [8.67, 3.67, 7.6]], "Ta": [[8.15, 4.59, 3.32], [2.53, 7.17, 4.51], [8.2, 9.28, 9.74], [4.73, 10.01, 4.97], [3.52, 3.88, 6.16], [2.19, 10.81, 8.95], [7.62, 11.39, 3.49], [10.4, 7.77, 0.51], [10.17, 2.71, 0.64], [4.16, 1.53, 3.27]]}}, "density": {"method": "The volume that VASP's r²SCAN+rVV10 gave after the learned potential's quench.", "known_error": "It was 4% from the measured density (root mean square) in 45 oxide glasses and dense films.", "g_per_cm3": 4.76}, "thermal_conductivity": {"method": "Calculated by the harmonic theory of Allen and Feldman, in r²SCAN+rVV10 without spin, by our plane-wave PAW DFT code. That relaxed the cell's atoms again at its volume, to 0.003 eV/Å, and found its force constants by perturbation theory, at 500 eV and Γ. They were interpolated to 4×4×4 wavevectors, with the long-ranged forces of the Born charges. A mode's diffusivity sums its couplings to the others by the heat flux, and we gave that sum's delta function a Gaussian's standard deviation of 1.2 meV, which is four spacings of the lower half of the modes. The modes have Bose–Einstein statistics, and the structure is frozen at every temperature. Anharmonicity, the long free paths of sound waves, any electrons' heat and a film's interfaces are left out.", "known_error": "It usually reads low, and it failed its check on films. For about 55 bulk oxide glasses at room temperature, it gave a median 0.8 of the measured value, and 0.65 to 1.1 for eight in ten. About a quarter of those were measured as diffusivities, which we multiplied by our own heat capacities. For 19 oxide and nitride films the median was 0.8 too, but that range was 0.5 to 1.6, and it predicted the changes between one laboratory's films no better than assuming none. In–Zn and In–Ga–Zn oxides read 0.45 to 0.75, and no oxide of Hf or Zr could be checked. Other temperatures are nearly unchecked, and the cold values can be much lower still, as Si₃N₄'s was at 100 K.", "at_300_k_w_per_m_k": 0.689, "along_x_y_and_z_at_300_k_w_per_m_k": [0.682, 0.674, 0.71], "by_temperature_w_per_m_k": {"100 K": 0.357, "150 K": 0.483, "200 K": 0.572, "250 K": 0.638, "300 K": 0.689, "400 K": 0.758, "500 K": 0.801, "600 K": 0.828}}, "dielectric_response": {"method": "Perturbation theory in r²SCAN+rVV10 by our DFT code, on a shifted 2×2×2 mesh, with the ions' part from the harmonic modes at Γ. One soft mode can dominate that part in a cell.", "known_error": "These weren't themselves checked against measurements. In 356 oxide cells both constants were a median 2% above those of a method in VASP, whose static constant erred by about 25% against measured oxides. That one was 1.6 to 1.8 times too high for five of nine films with much La or Zr, and only 0.4 to 0.6 of the four highest measured constants, those of Nb₂O₅, SrTa₂O₆, LaLuO₃ and a bismuth borate.", "electronic_dielectric_constant": 3.59, "static_dielectric_constant": 14.4, "mean_born_charges_e": {"Nb": 5.94, "O": -2.25, "Pb": 2.94, "Si": 3.93, "Ta": 5.82}}, "run_times": ["r²SCAN+rVV10 relaxation, perturbation theory with a field and Allen–Feldman sums in our DFT code (102 atoms): 616 s on 16 vCPUs (AMD EPYC)."]}